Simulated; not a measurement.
{"formula": "CaLaAuSn", "space_group": "F-43m", "property": "plasma frequency and Fermi velocity", "method": {"name": "r²SCAN", "program": "The DFT code and BoltzTraP2 26.3.1", "known_error": "In our tests on 28 metals, its plasma frequencies missed the measured ones by 13% in the median and were mostly too high, most of all in the magnets Fe and FeSn, at 1.7 and 2.6 times the measured."}, "notes": ["BoltzTraP2 interpolated the bands from 413 irreducible k-points. The sums over the Fermi surface are at 300 K, without spin–orbit coupling. The plasma frequency is Drude's, unscreened. All electrons are taken to have one mean free path λ, which isn't calculated. Correlations that make electrons heavier are left out."], "caution": "Some of these results are doubtful; see the notes after them.", "structure": {"cell": {"a": 7.637}, "sites": [["Ca", "4a", 0, 0, 0], ["La", "4b", 0.5, 0.5, 0.5], ["Au", "4c", 0.25, 0.25, 0.25], ["Sn", "4d", 0.75, 0.75, 0.75]], "relaxed_in": "r²SCAN", "starting_structure": "a calculated one from the Alexandria database"}, "values": {"plasma_frequency_eV": 1.23, "rms_fermi_velocity_1e5_m_per_s": 3.5, "resistivity_times_mean_free_path_1e-16_ohm_m2": 123}, "ground_state": {"method": "r²SCAN", "program": "dft", "energy_above_hull_meV_per_atom": 37, "magnetic_order": "none"}, "notes_on_the_results": {"notes": ["On their own k-mesh, these sums have 0.13 states per eV and atom at the Fermi level.", "In this method it has few carriers, whose number rests on a slight overlap of the bands, so these figures are only rough.", "The remaining notes are on the crystal's structure and ground state.", "The ground state's bands, in r²SCAN, touch or overlap only slightly, and that functional can close a real gap."]}, "run_times": {"this_property": ["r²SCAN single point with band energies, 7 runs (4 atoms, 432 k-points): from 12 s (bands at 35 k-points) to 45 s (bands at 320 k-points) on 4 vCPUs, summing to 3.6 min.", "BoltzTraP2, band interpolation and Boltzmann transport, 4 runs (4 atoms, 3 bands): from 7 s (35 irreducible k-points) to 8 s (413 irreducible k-points) on 4 vCPUs (AMD EPYC), summing to 29 s.", "Together these used 17 vCPU-minutes."]}}